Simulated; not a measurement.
{"formula": "C6H6IN", "space_group": "P3_2", "property": "effective masses", "method": {"name": "r²SCAN+rVV10 without spin–orbit coupling or phonons, as the bare bands' conductivity masses, averaged over each edge's carriers at 300 K", "program": "The DFT code and BoltzTraP2 26.3.1"}, "notes": ["A carrier's mass is the harmonic mean over directions.", "The distance to the next band is the least at one k-point, among the states within 0.1 eV of the edge.", "Values are capped at 50 mₑ. A heavier mass is only rough, and the interpolation's noise can make it far too light.", "Coordinates of k are in the reciprocal axes of the conventional cell.", "The remaining notes are on the crystal's structure and ground state.", "In a crystal of molecules, the gap in r²SCAN+rVV10 was typically 35 to 45% narrower than by G₀W₀ in our tests."], "structure": {"cell": {"a": 11.159, "c": 4.441}, "sites": [["C", "3a", 0.005, 0.3203, 0], ["C", "3a", 0.0662, 0.2492, 0.1291], ["C", "3a", 0.0747, 0.4259, 0.7917], ["C", "3a", 0.0884, 0.7976, 0.3753], ["C", "3a", 0.1239, 0.7273, 0.17], ["C", "3a", 0.2092, 0.4645, 0.7081], ["H", "3a", 0.0237, 0.4777, 0.6934], ["H", "3a", 0.0582, 0.1143, 0.4482], ["H", "3a", 0.0482, 0.6217, 0.111], ["H", "3a", 0.2199, 0.0763, 0.7862], ["H", "3a", 0.2536, 0.2406, 0.1473], ["H", "3a", 0.2627, 0.5457, 0.543], ["N", "3a", 0.1428, 0.0034, 0.6585], ["I", "3a", 0.4662, 0.1953, 0.4734]], "relaxed_in": "r²SCAN+rVV10", "starting_structure": "a measured one from the Crystallography Open Database"}, "values": {"electron_mass_mₑ": 3.5, "electron_masses_by_direction_mₑ": {"in the ab plane": 6.9, "along c": 1.8}, "electron_density_of_states_mass_mₑ": 5.2, "effective_density_of_conduction_states_at_300_K_per_cm3": 3e+20, "conduction_bottom_at": "near k = (0.57, −0.25, 0.04)", "distance_to_the_next_conduction_band_eV": 0.0, "hole_mass_mₑ": 3.9, "hole_masses_by_direction_mₑ": {"in the ab plane": "over 50", "along c": 1.4}, "hole_density_of_states_mass_mₑ": 7.6, "effective_density_of_valence_states_at_300_K_per_cm3": 5.3e+20, "valence_top_at": "L", "distance_to_the_next_valence_band_eV": 0.01}, "ground_state": {"method": "r²SCAN+rVV10", "program": "dft", "energy_above_hull_meV_per_atom": 246, "magnetic_order": "none"}, "notes_on_the_results": {"notes": ["Holes, whose edge lies at L: 69 mₑ in the ab plane and 1.35 along c, with a harmonic mean of 3.89. Their density-of-states mass, with all bands and valleys, is 7.62 mₑ. At the edge's own wavevector, the next band lies 0.05 eV lower. Among the states within 0.1 eV of the edge, that vertical distance falls to about 0.01 eV."], "on_the_method": {"known_error": "We have no test on crystals of molecules or on bands as narrow as its electrons' and holes', whose masses depend strongly on the functional, and whose real carriers often hop as small polarons."}}, "run_times": {"this_property": ["r²SCAN+rVV10 single point with band energies, 6 runs (42 atoms, 20 k-points): from 11 s (bands at 2 k-points) to 66 s (bands at 320 k-points) on 16 vCPUs, summing to 3.5 min.", "BoltzTraP2, band interpolation and Boltzmann transport (42 atoms, 9 bands, 282 irreducible k-points): 4 s on 4 vCPUs (Intel Xeon).", "Together these used 56 vCPU-minutes."]}}